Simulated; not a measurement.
{"formula": "Sr4RhH7", "space_group": "C2/m", "property": "band gap", "method": {"name": "HSE06, without phonons or spin–orbit coupling", "program": "dft", "known_error": "In our tests HSE06 closed several narrow gaps, of up to 0.3 eV, and an optical one of 0.75 eV. A zero can also be false where the real crystal has a lower symmetry."}, "notes": ["The remaining notes are on the crystal's structure and ground state.", "r²SCAN can give a metal moments that are too large, or that the real one lacks, and can choose the wrong order."], "caution": "The crystal's structure or ground state is in some doubt; see the notes after the results.", "values": {"band_gap_eV": 0.0}, "structure": {"cell": {"a": 14.506, "b": 3.901, "c": 10.227, "beta": 134.72}, "sites": [["Sr", "4i", 0.2651, 0, 0.8503], ["Sr", "4i", 0.4134, 0, 0.6745], ["Rh", "2a", 0, 0, 0], ["H", "2b", 0, 0.5, 0], ["H", "4i", 0.0701, 0, 0.9193], ["H", "4i", 0.1767, 0, 0.5364], ["H", "4i", 0.3579, 0, 0.1843]], "relaxed_in": "r²SCAN", "starting_structure": "a calculated one from the Alexandria database"}, "ground_state": {"method": "r²SCAN", "program": "dft", "energy_above_hull_meV_per_atom": 59, "band_gap_eV": 0.0, "magnetic_order": "ferromagnetic", "kind_of_order_is_decided_in_this_method": false}, "notes_on_the_results": {"notes": ["Neither spin has a gap at the Fermi level in HSE06.", "The remaining notes are on the crystal's structure and ground state.", "The magnetic order is undecided, since no order with opposed spins was tried."]}, "run_times": {"this_property": ["HSE06 single point with band energies (12 atoms, 81 k-points, bands at 11 k-points, spin-polarised): 83 s on 16 vCPUs (Intel Xeon).", "PBEsol+U single point (12 atoms, 24 k-points, spin-polarised): 8 s on 4 vCPUs (Intel Xeon).", "HSE06 single point (12 atoms, 81 k-points, spin-polarised): 53 s on 16 vCPUs (Intel Xeon).", "Together these used 37 vCPU-minutes."]}}